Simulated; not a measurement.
{"formula": "MnHfSe3", "space_group": "Ama2", "property": "effective masses", "method": {"name": "r²SCAN+rVV10 without spin–orbit coupling or phonons, as the bare bands' conductivity masses, averaged over each edge's carriers at 300 K", "program": "The DFT code and BoltzTraP2 26.3.1", "known_error": "We have no test on magnets, whose masses depend strongly on the functional."}, "notes": ["The layers lie in the ac plane.", "A carrier's mass is the harmonic mean over directions.", "The distance to the next band is the least at one k-point, among the states within 0.1 eV of the edge.", "The masses are averaged over magnetic domains.", "The moments are held in their order, which a real crystal may have lost at 300 K. Another order, even of nearly the same energy, can halve or double a heavy mass.", "The remaining notes are on the crystal's structure and ground state.", "Without a U, the gap in r²SCAN+rVV10 of a compound with moments on an open d shell can be several times too narrow.", "r²SCAN+rVV10 can choose the wrong magnetic order, or give one to a crystal that really has none."], "caution": "Some of these results are doubtful; see the notes after them.", "values": {"electron_mass_mₑ": 0.78, "electron_masses_by_direction_mₑ": {"along a": 0.3, "along b": 2.9, "along c": 4.7}, "electron_mass_within_layers_mₑ": 0.57, "electron_density_of_states_mass_mₑ": 2.0, "effective_density_of_conduction_states_at_300_K_per_cm3": 7.3e+19, "distance_to_the_next_conduction_band_of_its_spin_eV": 0.19, "hole_mass_mₑ": 1.4, "hole_masses_by_direction_mₑ": {"along b": 1.0, "along a": 1.0, "along c": 3.7}, "hole_mass_within_layers_mₑ": 1.6, "hole_density_of_states_mass_mₑ": 1.7, "effective_density_of_valence_states_at_300_K_per_cm3": 5.7e+19, "distance_to_the_next_valence_band_of_its_spin_eV": 0.14}, "structure": {"cell": {"a": 3.803, "b": 19.097, "c": 6.582}, "sites": [["Mn", "4b", 0.25, 0.1529, 0], ["Hf", "4b", 0.25, 0.3433, 0.0416], ["Se", "4b", 0.25, 0.0911, 0.3515], ["Se", "4b", 0.25, 0.2494, 0.6852], ["Se", "4b", 0.25, 0.4188, 0.3517]], "relaxed_in": "r²SCAN+rVV10", "starting_structure": "a calculated one from the Alexandria database"}, "ground_state": {"method": "r²SCAN+rVV10", "program": "dft", "energy_above_hull_meV_per_atom": 92, "magnetic_order": "antiferromagnetic"}, "notes_on_the_results": {"notes": ["The gap of these bands, 0.87 eV, is well under HSE06's, 1.52, so their edges may be other states than the real ones, or have other shapes.", "The magnetic cell is twice as large as the crystal's primitive cell. That folds the bands, so the next band can be the same one, brought from another wavevector.", "The remaining notes are on the crystal's structure and ground state.", "The crystal's relaxation moved far from the starting structure.", "A non-collinear magnetic order, of which none was calculated, is likely to be lower.", "In its magnetic order, a distortion strains the crystal by up to 0.3% and shifts atoms by up to 0.03 Å, which is averaged out in the structure that is given."]}, "run_times": {"this_property": ["r²SCAN+rVV10 single point with band energies, 6 runs (20 atoms, 100 k-points, spin-polarised): from 32 s (bands at 1 k-point) to 5.4 min (bands at 320 k-points) on 16 vCPUs (AMD EPYC), summing to 20 min.", "BoltzTraP2, band interpolation and Boltzmann transport (20 atoms, 14 bands, 522 irreducible k-points): 7 s on 4 vCPUs (AMD EPYC).", "Together these used 5.3 vCPU-hours."]}}